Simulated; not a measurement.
{"formula": "MgPt3O6", "space_group": "Cmmm", "property": "electronic permittivity and Born charges", "method": {"name": "HSE06 perturbation theory, with the ions held, on the structure from r²SCAN", "program": "dft", "known_error": "In our tests of HSE06 on 19 crystals without moments, the electronic permittivity was typically 2% from the measured one, and at worst 35% too low."}, "notes": ["The indices and the reflectance, at normal incidence, hold well below the gap and above the vibrations, and the polarisability is by Clausius and Mossotti's relation. A single permittivity is a mean over directions, and the single index and the reflectance follow from the mean electronic permittivity. The principal indices are listed lowest first, and the birefringence is their spread.", "Tensors have x along a and y in the plane of a and b, and a Born tensor is that of the atom at its site's listed position, with a row for each direction of the field. An element's sites are numbered in the structure's order.", "The structure's stability wasn't tested in HSE06.", "The values leave out spin–orbit coupling."], "caution": "Some of these results are doubtful; see the notes after them.", "values": {"electronic_permittivity": 7.71, "refractive_index": 2.78, "principal_refractive_indices": [2.575, 2.673, 3.056], "birefringence": 0.481, "reflectance_below_the_gap": 0.221, "electronic_polarisability_Å3_per_formula_unit": 18.5, "electronic_permittivity_tensor": [[7.15, 0, 0], [0, 6.63, 0], [0, 0, 9.34]], "born_charges_e": [{"site": "Mg", "mean": 2.24, "tensor": [[1.86, 0, 0], [0, 2.96, 0], [0, 0, 1.91]]}, {"site": "Pt1", "mean": 0.75, "tensor": [[2.1, 0, 0], [0, 1.42, 0], [0, 0, -1.26]]}, {"site": "Pt2", "mean": 3.25, "tensor": [[2.62, 1.43, 0], [0.7, 1.72, 0], [0, 0, 5.42]]}, {"site": "O1", "mean": -1.69, "tensor": [[-3.02, 0, 0], [0, -1.24, 0], [0, 0, -0.82]]}, {"site": "O2", "mean": -1.53, "tensor": [[-0.79, 0.59, 0], [0.6, -1.33, 0], [0, 0, -2.46]]}]}, "structure": {"cell": {"a": 7.094, "b": 9.909, "c": 3.187}, "sites": [["Mg", "2a", 0, 0, 0], ["Pt", "2b", 0.5, 0, 0], ["Pt", "4f", 0.25, 0.25, 0.5], ["O", "4j", 0, 0.1482, 0.5], ["O", "8p", 0.2129, 0.3727, 0]], "relaxed_in": "r²SCAN", "starting_structure": "a calculated one from the Materials Project"}, "ground_state": {"method": "r²SCAN", "program": "dft", "energy_above_hull_meV_per_atom": 0, "magnetic_order": "none"}, "notes_on_the_results": {"notes": ["Where the gap without exact exchange is narrow or closed, as it is here, HSE06's electronic permittivity can be far off.", "The remaining notes are on the crystal's structure and ground state.", "In our tests on compounds of Rh, Ir, Pd, Pt or Au with oxygen or a halogen, so narrow a gap in r²SCAN was typically 45 to 65% narrower than HSE06's, which may itself be too wide."]}, "run_times": {"this_property": ["HSE06 single point (10 atoms, 72 k-points): 32 s on 16 vCPUs (AMD EPYC).", "HSE06 DFPT permittivity and Born charges with their ground state (10 atoms, 72 k-points, 432-point k-mesh for the field's response in a reduced basis, 16-point k-mesh for the exact exchange in that response): 12 min on 16 vCPUs (AMD EPYC).", "Together these used 3.2 vCPU-hours."]}}